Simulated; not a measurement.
{"formula": "Ta4Au", "space_group": "Fmmm", "property": "relaxed structure and formation energy", "method": {"name": "r²SCAN", "program": "our DFT code", "known_error": "On alloys and other crystals with few anions or none in our tests, it missed measured formation enthalpies by 0.05 eV per atom and volumes by 1.5% on average. Its competing phases and elements may have used any of our builds. Put on one zero, their energies agreed within 0.13 meV per atom in nine of ten, but about one magnetic run in fifty ended in another state."}, "notes": ["A learned potential took the relaxation's first steps, and DFT finished it. No distortion of lower symmetry was looked for, except any that an order of spins or orbitals brings, so the crystal may be unstable against one.", "The values with spin–orbit coupling rest on a further run, with no atom moved. All the others leave it out. In our tests on six compounds, our DFT code and VASP differed by 0.01 eV per atom on average in the coupling's effect on the formation energy.", "The hull is built from a list of measured and predicted phases of these elements, in the same method. Most of those were relaxed by a learned potential and then loosely by DFT, which in a few left the potential's cell as it was.", "In our tests the cohesive energies of 22 transition metals missed by 0.4 eV per atom on average, and a compound carries its elements' errors in proportion.", "The states at the Fermi level are averaged over about 0.1 eV.", "A label such as Ta1 counts that element's sites, in the structure's order.", "The formation energy is relative to bcc Ta and fcc Au.", "Our list of phases has no other structure of this formula, so none was compared."], "values": {"formation_energy_eV_per_atom": -0.047, "energy_above_hull_meV_per_atom": 49, "cohesive_energy_eV_per_atom": 7.1, "band_gap_eV": 0.0, "states_at_fermi_level_per_eV_per_atom": 0.87, "unenhanced_sommerfeld_coefficient_mJ_per_K2_per_mol_of_atoms": 2.05, "density_g_per_cm3": 17.16, "volume_Å3_per_atom": 17.82, "magnetic_order": "none", "formation_energy_with_spin_orbit_eV_per_atom": -0.058, "band_gap_with_spin_orbit_eV": 0.0, "states_at_fermi_level_with_spin_orbit_per_eV_per_atom": 0.89, "dimensions_of_bonding": 3, "is_polar": false, "nearest_neighbours_Å": {"Ta–Ta": 2.83, "Ta–Au": 2.85}, "neighbours": {"Ta1": "14 Ta at 2.83 to 3.44 Å", "Ta2": "10 Ta (6 at 2.83 to 2.85 and 4 at 3.20 to 3.44 Å) and 4 Au (2 at 2.85 and 2 at 3.22 Å)", "Au": "8 Ta (4 at 2.85 and 4 at 3.22 Å) and 4 Au at 2.85 Å"}, "lowest_mixture_of_other_formulas": [{"formula": "Ta8Au", "space_group": "I4/mmm", "share_of_atoms": 0.692, "formation_energy_eV_per_atom": -0.062, "structure_is_from": "Alexandria"}, {"formula": "Ta3Au2", "space_group": "I4/mmm", "share_of_atoms": 0.308, "formation_energy_eV_per_atom": -0.172, "structure_is_by_analogy": true}], "energy_above_that_mixture_meV_per_atom": 49}, "structure": {"cell": {"a": 3.444, "b": 4.554, "c": 22.721}, "sites": [["Ta", "8i", 0, 0, 0.199], ["Ta", "8i", 0, 0, 0.3999], ["Au", "4a", 0, 0, 0]], "relaxed_in": "r²SCAN", "before_relaxation": {"source": "a calculated one, made by putting other elements into a structure from the Materials Project or the Crystallography Open Database and relaxing it with the learned potential PET-OMat", "space_group": "Fmmm", "cell": {"a": 3.464, "b": 4.528, "c": 23.016}, "sites": [["Ta", "8i", 0, 0, 0.1983], ["Ta", "8i", 0, 0, 0.4], ["Au", "4a", 0, 0, 0]]}}, "notes_on_the_results": {"notes": ["No lower state came from starting with parallel or opposed spins."]}, "run_times": {"relaxation_and_ground_state": ["Our DFT code, r²SCAN single point, 12 runs: from 8 s (5 atoms, 384 k-points, light settings) to 22 s (10 atoms, 200 k-points, spin-polarised, light settings) on 4 vCPUs (AMD EPYC), summing to 2.8 min.", "Our DFT code, r²SCAN relaxation (5 atoms, 495 k-points, 7 steps): 25 s on 4 vCPUs (AMD EPYC).", "Our DFT code, r²SCAN relaxation (5 atoms, 945 k-points, 4 steps): 9 s on 16 vCPUs (AMD EPYC).", "Our DFT code, r²SCAN single point with band energies (5 atoms, 513 k-points, bands at 388 k-points): 21 s on 4 vCPUs (AMD EPYC).", "Our DFT code, r²SCAN single point with density of states (5 atoms, 200 k-points, 1,600-point k-mesh for the density of states): 11 s on 4 vCPUs (AMD EPYC).", "Our DFT code, r²SCAN+SOC single point with density of states (5 atoms, 200 k-points, 1,600-point k-mesh for the density of states): 13 s on 16 vCPUs (Intel Xeon).", "Together these used 21 vCPU-minutes."]}}